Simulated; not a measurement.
{"formula": "Sc3SbO7", "space_group": "C222_1", "property": "orbital make-up of the electronic states", "method": {"name": "r²SCAN, with Löwdin's projections of the states", "program": "our DFT code", "known_error": "In our tests on 61 crystals, our DFT code and VASP agreed within 0.05 eV on a centre and 1 point on a share nine times in ten, but another choice of orbitals often changes a share by 10 to 60% of itself, and typically moves a centre by 0.1 eV, or by 0.3 for an early metal's d and 0.7 for a metal's p."}, "notes": ["Our DFT code projects the states on free atoms' orbitals, made orthogonal by Löwdin's method, and our own script averages over energy, so counts and shares are approximate.", "A shell's centre is the mean energy of the middle 80% of its filled states, over all its element's atoms, and its marks are the means around their 10% and 90% points. Its count includes its share of the bonds, so a formally empty shell has one too.", "What a shell has below the lowest energy that is counted, as in the 2s bands of N, O and F, is left out, so its count can be short.", "Energies are from the valence-band top, and states are counted down to −12 eV, or −17 for Sb 5s. A shell may have gaps between its marks, so its centre is a mean and needn't be a level. Weight in a distant band can pull a mark far out, and the centre too.", "The shares of the highest filled and the lowest empty state are means over any states that are degenerate with them. Those within 0.3 eV can differ, since a flatter band nearby can outweigh that state.", "The rest of the states lies in shells that aren't named, such as most elements' outer s, or in no orbital, as between the atoms. Most metals' empty p shells aren't projected on, so their neighbours' counts and shares take in part of that weight.", "The d shell of Sc is wide enough to take in part of the neighbours' states, so its weight in the filled states can be too high.", "These states are calculated without spin–orbit coupling, which would split Sb 5p.", "The remaining notes are on the crystal's structure and ground state.", "The gap in r²SCAN is typically 20 to 30% too narrow, by our tests."], "structure": {"cell": {"a": 7.142, "b": 9.998, "c": 7.087}, "sites": [["Sc", "4a", 0.0268, 0, 0], ["Sc", "8c", 0.2326, 0.2635, 0.7546], ["Sb", "4a", 0.5009, 0, 0], ["O", "4b", 0, 0.1282, 0.25], ["O", "4b", 0, 0.5812, 0.25], ["O", "4b", 0, 0.857, 0.25], ["O", "8c", 0.1942, 0.3681, 0.0399], ["O", "8c", 0.2096, 0.3755, 0.4679]], "relaxed_in": "r²SCAN", "starting_structure": "a calculated one from the Alexandria database"}, "values": {"filled_shells": {"Sc 3d": {"electrons_per_atom": 1.1, "centre_eV": -2.58, "lower_mark_eV": -4.7, "upper_mark_eV": -1.0}, "Sb 5s": {"electrons_per_atom": 0.6, "centre_eV": -8.24, "lower_mark_eV": -9.1, "upper_mark_eV": -5.0}, "Sb 5p": {"electrons_per_atom": 1.0, "centre_eV": -5.09, "lower_mark_eV": -7.0, "upper_mark_eV": -2.7}, "O 2p": {"electrons_per_atom": 5.0, "centre_eV": -2.44, "lower_mark_eV": -5.2, "upper_mark_eV": -0.7}}, "shares_within_0.3_eV_of_the_valence_band_top_percent": {"O 2p": 95, "Sc 3d": 3, "the rest": 2}, "shares_within_0.3_eV_of_the_conduction_band_bottom_percent": {"Sc 3d": 77, "O 2p": 10, "Sb 5s": 9, "the rest": 4}, "shares_of_the_highest_filled_state_percent": {"O 2p": 96, "Sc 3d": 2, "the rest": 1}, "shares_of_the_lowest_empty_state_percent": {"Sc 3d": 48, "Sb 5s": 19, "O 2p": 16, "the rest": 17}}, "ground_state": {"method": "r²SCAN", "program": "our DFT code", "energy_above_hull_meV_per_atom": 58, "magnetic_order": "none"}, "run_times": {"this_property": ["Our DFT code, r²SCAN single point with density of states (22 atoms, 100 k-points, 800-point k-mesh for the density of states): 70 s on 16 vCPUs (AMD EPYC)."]}}